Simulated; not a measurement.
{"formula": "Ca2PdAl", "space_group": "R3m", "property": "orbital make-up of the electronic states", "method": {"name": "r²SCAN+rVV10, with Löwdin's projections of the states", "program": "our DFT code", "known_error": "In our tests on 61 crystals, our DFT code and VASP agreed within 0.05 eV on a centre and 1 point on a share nine times in ten, but another choice of orbitals often changes a share by 10 to 60% of itself, and typically moves a centre by 0.1 eV, or by 0.3 for an early metal's d and 0.7 for a metal's p."}, "notes": ["Our DFT code projects the states on free atoms' orbitals, made orthogonal by Löwdin's method, and our own script averages over energy, so counts and shares are approximate.", "A shell's centre is the mean energy of the middle 80% of its filled states, over all its element's atoms, and its marks are the means around their 10% and 90% points. Its count includes its share of the bonds, so a formally empty shell has one too.", "Energies are from the Fermi level, and states are counted down to −12 eV, or −17 for Al 3p. A shell may have gaps between its marks, so its centre is a mean and needn't be a level. Weight in a distant band can pull a mark far out, and the centre too.", "Densities of states are of both spins, and are converged to about 5%, except beside narrow peaks and in dips. Those at the Fermi level are averaged over about 0.1 eV, so beside a steep edge they take in its tail.", "The rest of the states lies in shells that aren't named, such as most elements' outer s, or in no orbital, as between the atoms. Most metals' empty p shells aren't projected on, so their neighbours' counts and shares take in part of that weight.", "The empty d shell of Ca is projected on for the shares, and not for the counts.", "The d shell of Ca is wide enough to take in part of the neighbours' states, so its weight at the Fermi level can be too high."], "structure": {"cell": {"a": 4.288, "c": 21.973}, "sites": [["Ca", "3a", 0, 0, 0], ["Ca", "3a", 0, 0, 0.1803], ["Pd", "3a", 0, 0, 0.4218], ["Al", "3a", 0, 0, 0.7574]], "relaxed_in": "r²SCAN+rVV10", "starting_structure": "a calculated one from the Alexandria database"}, "values": {"filled_shells": {"Pd 4d": {"electrons_per_atom": 9.5, "centre_eV": -3.56, "lower_mark_eV": -4.4, "upper_mark_eV": -2.7}, "Al 3p": {"electrons_per_atom": 2.7, "centre_eV": -2.18, "lower_mark_eV": -4.2, "upper_mark_eV": -0.3}}, "states_at_the_fermi_level_per_eV_per_atom": 0.59, "mean_states_per_eV_per_atom_in_ranges_from_the_fermi_level": {"−1.5 to 0 eV": 0.51, "−0.3 to 0 eV": 0.61, "0 to 0.3 eV": 0.74, "0 to 1.5 eV": 0.79}, "shares_at_the_fermi_level_percent": {"Al 3p": 36, "Ca 3d": 34, "Pd 4d": 6, "the rest": 24}, "states_at_the_fermi_level_per_eV_per_atom_of_its_element": {"Ca 3d": 0.4, "Pd 4d": 0.15, "Al 3p": 0.86}}, "ground_state": {"method": "r²SCAN+rVV10", "program": "our DFT code", "energy_above_hull_meV_per_atom": null, "magnetic_order": "ferrimagnetic", "kind_of_order_is_decided_in_this_method": false}, "notes_on_the_results": {"notes": ["Within 1.5 eV of the Fermi level the density of states, per eV and atom and averaged over about 0.1 eV, is highest (1.12) at the upper end of that range. Within 1.5 eV of the Fermi level it is lowest (0.28) at the lower end of that range.", "The remaining notes are on the crystal's structure and ground state.", "The magnetic order is undecided, since the lowest states are too close to rank with confidence. The spin density's absolute value adds up to 0.42 μB per formula unit, and the moments within atomic spheres, without their signs, to 0.06. Before it's relaxed, this state lies 1.6 meV per atom below the one without spin, and 1.5 on a finer k-mesh. DFT often gives a metal weak moments that the real one lacks, so this one's may not be real.", "The lowest antiferromagnetic state lies 0.6 meV per atom above this one, with the full k-points and before either is relaxed.", "The energy above the hull has no value, since the competing phases weren't searched for spins that no one atom holds, which could lower them too. The crystal's state without spin lies at least 90 meV per atom above the hull, by our list of measured and predicted phases in the same method, and perhaps much more."]}, "run_times": {"this_property": ["Our DFT code, r²SCAN+rVV10 single point with density of states, 2 runs (4 atoms, 10×10×10 k-mesh, 18×18×18 k-mesh for the density of states, spin-polarised): 5.1 to 7.3 min each on 4 vCPUs (Intel Xeon).", "Our DFT code, r²SCAN+rVV10 single point with density of states, 2 runs (4 atoms, 10×10×10 k-mesh, 18×18×18 k-mesh for the density of states, spin-polarised): 84 to 99 s each on 16 vCPUs (Intel Xeon).", "Together these used 98 vCPU-minutes.", "Of these, the runs added for the analysis of the shells (methods run: r²SCAN+rVV10) used 47 vCPU-minutes.", "Of these, the runs added for the analysis of the Fermi level (methods run: r²SCAN+rVV10) used 52 vCPU-minutes.", "A calculation may also rest on runs that weren't added for it."]}}